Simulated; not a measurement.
{"formula": "BaIn2Se4", "space_group": "Fddd", "property": "point defect", "of": {"defect": "Fe on In's site", "site": ["In", "32h", 0.0868, 0.3043, 0.2498]}, "method": {"name": "r²SCAN+rVV10 supercell at one k-point, searched from several starting structures in PBEsol, corrected for its size, and set against HSE06's band edges", "program": "VASP 6.6.1, with our DFT code for the band edges and the permittivity, and pydefect 0.10.1 for the correction", "known_error": "Twenty-nine levels of Ti to Cu, nearly all in tetrahedral semiconductors, were 0.2 eV from measured ones on average, but both in gaps of over 3.5 eV were 0.8 too high; formation energies were 0.5 eV off for Schottky and Frenkel pairs, nearly all in halides, and a like calculation of neutral oxygen vacancies was 0.8 eV off."}, "notes": ["Charges from +3 to −3 were calculated, in a supercell of 56 atoms whose images lie 13.2 Å apart. There, at one mean-value k-point, away from Γ, VASP relaxed 39 defect structures with PBEsol, and then, with r²SCAN+rVV10, the best at each charge that the defect held. A relaxation stops, often at its first step in the second functional, once it is predicted to gain under 4 meV more in the first or 8 meV in the second, and that gain is counted. One that runs out of steps may have up to 50 meV left. The size correction (after Kumagai and Oba) uses a static permittivity of 8.0 to 10.6 by axis. Of two sites it is on the one that is lowest at a charge of −1, by 0.06 eV in PBEsol. Its other charges were started only there, and on another site its levels may differ.", "The remaining notes are on the crystal's structure and ground state.", "The gap in r²SCAN+rVV10 is typically 20 to 30% too narrow, by our tests."], "caution": "Some of these results are doubtful; see the notes after them.", "values": {"host_band_gap_eV": 2.67, "stable_charges": [1, 0, -1], "further_charges_may_be_stable": true, "transition_levels": [{"charges": "+1/0", "above_valence_band_eV": 0.18, "below_conduction_band_eV": 2.49}, {"charges": "0/-1", "above_valence_band_eV": 1.8, "below_conduction_band_eV": 0.87}], "formation_energy_with_fermi_level_at_valence_band_top_eV": {"+2": 0.71, "+1": 0.18, "0": 0.36, "-1": 2.16, "-2": 5.38}, "formation_energy_with_fermi_level_in_mid_gap_eV": 0.36, "growth_for_these_energies": {"favours_the_defect": "most", "chemical_potentials_from_elements_at_0_K_eV": {"Fe": -0.11, "In": -0.95}, "in_equilibrium_with": ["solid BaFe₂Se₄ from the Materials Project"]}, "unpaired_electrons": {"+1": 4, "0": 5, "-1": 4}, "capture_of_a_carrier": {"charge_before": -1, "captures": "hole", "zero_phonon_line_eV": 1.8, "relaxation_energy_eV": 0.25, "mean_phonon_energy_meV": 19, "huang_rhys_factor": 13.1, "classical_barrier_to_nonradiative_capture_eV": 2.39, "emission_peak_if_radiative_eV": 1.55, "emission_width_at_300_K_eV": 0.27}}, "structure": {"origin_choice": 2, "cell": {"a": 13.639, "b": 22.529, "c": 22.768}, "sites": [["Ba", "8a", 0.125, 0.125, 0.125], ["Ba", "8b", 0.125, 0.125, 0.625], ["Ba", "16g", 0.125, 0.125, 0.3726], ["In", "32h", 0.0868, 0.3043, 0.2498], ["In", "32h", 0.1245, 0.2613, 0.7507], ["Se", "32h", 0.001, 0.25, 0.3372], ["Se", "32h", 0.0014, 0.2504, 0.6633], ["Se", "32h", 0.0043, 0.0927, 0.2488], ["Se", "32h", 0.0166, 0.0853, 0.7512]], "relaxed_in": "r²SCAN+rVV10", "starting_structure": "a calculated one from the Materials Project"}, "ground_state": {"method": "r²SCAN+rVV10", "program": "our DFT code", "energy_above_hull_meV_per_atom": 0, "magnetic_order": "none"}, "notes_on_the_results": {"notes": ["Aligned by the mean electrostatic potential, HSE06's valence-band top lies 0.27 eV below r²SCAN+rVV10's, and its conduction-band bottom 0.19 eV above r²SCAN+rVV10's, whose gap is 2.21 eV with the supercell's settings. Unless it is said below, a deep level stays put while those edges move, so its depth changes by that edge's shift.", "At a charge of −1, with four unpaired electrons and 93% of the atoms' spin on one Fe, it has 4 Se at 2.43 to 2.47 Å, where In had 4 Se at 2.55 to 2.63 Å. At a charge of 0, with five unpaired electrons and 85% of the atoms' spin on one Fe, it has 4 Se at 2.39 to 2.42 Å, where In had 4 Se at 2.55 to 2.63 Å. At a charge of +1, with four unpaired electrons and 89% of the atoms' spin on one Fe, it has 4 Se at 2.33 to 2.38 Å, where In had 4 Se at 2.55 to 2.63 Å.", "At a charge of −1 the defect can capture a hole from the valence-band top, which frees 1.80 eV. The atoms then move, by 2.5 amu^½ Å in mass-weighted distance, and give 0.25 eV to phonons, so the emission peaks at 1.55 eV. Of that relaxation, 0.12 eV is the correction for the cell's size, mostly for the ions' polarisation beyond it. The motion and its forces are only those within the cell. By the forces that set off that motion, the phonons' mean energy is 19 meV, and so the Huang–Rhys factor is 13. That makes the band 0.16 eV wide at half its height in the cold, and 0.27 eV at 300 K. The two states' parabolas cross 2.4 eV up, which is the classical barrier to capture without light. Any error in HSE06's gap passes into these energies. Stiff modes rule the phonons' mean energy, so the Huang–Rhys factor is a lower bound. This isn't the light of a transition within Fe's own d or f shells, which wasn't calculated. In our tests in GaN, this method's emission peaks were 0.15 to 0.9 eV too low.", "Where Fe has a partly filled d or f shell, its levels are less sure, since r²SCAN misplaces such a shell. At a charge of −2 a state with five unpaired electrons lay lowest in PBEsol, but had some of its charge in a band. So the one that was kept, with three unpaired electrons, may be an excited state, and that charge more stable than it seems.", "With the Fermi level at the valence-band top, the formation energy is 8.59 eV at a charge of −3. By these runs that charge is never stable, and in a larger cell the defect may not keep it.", "With the Fermi level less than 0.51 eV below the conduction-band bottom its energy is below zero, so it would form until it had pushed the Fermi level back.", "At a charge of +2, where it isn't stable, the last carriers may be the band's own, which only so small a cell holds near the defect. The level (+1/0) lies inside r²SCAN's own valence band, and would leave the gap if it moved with that edge to HSE06's. Only the nearest neighbours are listed, so longer bonds may be left out. HSE06 often makes so wide a gap too narrow, by a few tenths of an eV or, in the widest, by over 2 eV, so levels may lie further from one edge or both than is given, and one just inside the true gap may be missed. The edges' error also passes into the formation energies of charged states, and of those with a shallow or localised carrier."]}, "run_times": {"this_property": ["Our DFT code, r²SCAN single point, 2 runs (56 atoms): 13 s (9 k-points) and 30 s (3×3×3 k-mesh) on 16 vCPUs (AMD EPYC).", "Our DFT code, r²SCAN single point with band energies, 3 runs (56 atoms): from 22 s (9 k-points, bands at 4 k-points) to 35 s (3×3×3 k-mesh, bands at 4 k-points) on 16 vCPUs (AMD EPYC), summing to 90 s.", "Our DFT code, HSE06 single point (56 atoms, 3 k-points): 6.6 min on 32 vCPUs (AMD EPYC).", "Our DFT code, r²SCAN DFPT Γ-point phonons, permittivity and Born charges with their ground state (56 atoms, 2×2×2 k-mesh, further k-points of its own for the field's response): 9.4 min on 16 vCPUs (AMD EPYC).", "pydefect, finite-size charge corrections, 43 runs: 2 to 5 s each on 4 vCPUs (AMD EPYC), summing to 1.7 min.", "Its runs, timed or not, include those on the perfect crystal, and any on an element, but not those behind its hull of competing phases."]}}